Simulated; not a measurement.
{"formula": "Hf2ZrO", "space_group": "Pnna", "property": "electric field gradients and quadrupole couplings", "method": {"name": "r²SCAN", "program": "dft", "known_error": "In our tests on 74 crystals, 83 quadrupole couplings of various elements lay typically 10% from the measured ones, and within 25% four times in five, though small ones can be far off."}, "notes": ["The gradients are for atoms at rest. Vzz is the tensor's principal value of largest size. A coupling is the size of eQVzz/h, for the isotope's tabulated quadrupole moment Q (Stone, IAEA, INDC(NDS)-0833, 2021).", "Spin–orbit coupling is left out, which can move the gradients at and beside Hf. In our tests it moved some heavy elements' by next to nothing, and Bi's in Bi₂Se₃ by over half."], "caution": "Some of these results are doubtful; see the notes after them.", "values": {"sites": {"Hf": {"Vzz_1e21_V_per_m2": 6.0, "asymmetry": 0.07, "isotope": "177Hf", "quadrupole_coupling_size_MHz": 489, "highest_NQR_line_MHz": 105}, "Zr": {"Vzz_1e21_V_per_m2": -3.8, "asymmetry": 0.98, "isotope": "91Zr", "quadrupole_coupling_size_MHz": 16.2, "highest_NQR_line_MHz": 4.29}, "O": {"Vzz_1e21_V_per_m2": 0.67, "asymmetry": 0.78, "Vzz_axis": "at 47° to its shortest bond (to Hf)", "isotope": "17O", "quadrupole_coupling_size_MHz": 0.414, "highest_NQR_line_MHz": 0.113}}}, "structure": {"cell": {"a": 5.562, "b": 5.134, "c": 9.788}, "sites": [["Hf", "8e", 0.0781, 0.2402, 0.0814], ["Zr", "4d", 0.5859, 0.25, 0.25], ["O", "4c", 0.25, 0, 0.5777]], "relaxed_in": "r²SCAN", "starting_structure": "a calculated one from the Alexandria database"}, "ground_state": {"method": "r²SCAN", "program": "dft", "energy_above_hull_meV_per_atom": 15, "magnetic_order": "none"}, "notes_on_the_results": {"notes": ["By Löwdin's projections, O's p orbital along the axis of Vzz holds 1.63 electrons, and the two across it 1.64 each on average. These counts move charge from anions to cations, so they compare only between sites with like neighbours, and to about 0.03 electron. In our tests an imbalance of under 0.2 electron followed the gradient poorly.", "At Hf and Zr, a coarser mesh of k-points may change the gradient by up to a quarter, or by 0.04 × 10²¹ V/m² where it is small.", "Where the asymmetry is near 1, Vzz's sign and axis say little.", "The remaining notes are on the crystal's structure and ground state.", "Another structure of this formula, one from Alexandria in space group Cc, lies 8 meV per atom below the crystal."]}, "run_times": {"this_property": ["r²SCAN single point with electric field gradients, 2 runs (16 atoms): 19 s (320 k-points) and 29 s (700 k-points) on 16 vCPUs (AMD EPYC).", "r²SCAN single point (16 atoms, 320 k-points): 20 s on 16 vCPUs (AMD EPYC).", "Together these used 18 vCPU-minutes."]}}